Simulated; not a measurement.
{"formula": "CuVO4", "space_group": "Imma", "property": "surface energy and band edges", "of": {"face": "(0 0 1)", "termination": "2 O, with V at 0.98 Å beneath it as cut"}, "method": {"name": "r²SCAN+rVV10 on a slab, with HSE06 for the band edges that are marked so", "program": "dft", "known_error": "In our tests on ten faces, ionisation energies were on average 0.4 eV off in HSE06 and 0.8 in r²SCAN, and up to 1.1 and 1.7 too low (MgO), and seven faces' affinities 0.3 and 0.4 eV off on average, and up to 0.9 and 1.2; the surface energy is untested."}, "notes": ["The cut breaks 11.7 Cu–O (2.46 Å) bonds per nm², for the two new faces together.", "The slab is bare and stoichiometric. A learned potential (PET-OMat) chose its cut and starting positions, from which r²SCAN+rVV10 relaxed it, with its middle held. A reconstruction may have been missed."], "caution": "The crystal's structure or ground state is in some doubt; see the notes after the results.", "structure": {"cell": {"a": 5.588, "b": 6.104, "c": 7.448}, "sites": [["Cu", "4c", 0.25, 0.25, 0.25], ["V", "4e", 0, 0.25, 0.711], ["O", "8h", 0, 0.057, 0.2327], ["O", "8i", 0.2406, 0.25, 0.5796]], "relaxed_in": "r²SCAN+rVV10", "starting_structure": "a calculated one from the Alexandria database", "slab": {"atoms": 120, "thickness_A": 18.6, "surface_cell": {"a": 6.1, "b": 11.18, "gamma": 90.0}}}, "values": {"surface_energy_J_per_m2": 0.33, "ionisation_energy_eV": 7.85, "electron_affinity_eV": 7.39, "ionisation_energy_hse06_eV": 8.82, "electron_affinity_hse06_eV": 6.94, "gap_at_face_eV": 0.46, "tensile_surface_stress_averaged_over_directions_N_per_m": 0.1, "outer_atoms_move_out_from_slab_middle_A": {"O": {"least": -0.09, "greatest": 0.19}}}, "ground_state": {"method": "r²SCAN+rVV10", "program": "dft", "energy_above_hull_meV_per_atom": 83, "magnetic_order": "none"}, "notes_on_the_results": {"notes": ["The remaining notes are on the crystal's structure and ground state.", "Learned potentials relaxed some other structures of this formula and put them higher, and DFT didn't calculate them, so one may still be lower.", "In r²SCAN+rVV10, a gap as narrow as this crystal's is often half the real one, or less."]}, "run_times": {"this_property": ["The learned potential PET-OMat, first guess at the structure, which DFT may not use (12 atoms): 9 s on 4 vCPUs (AMD EPYC).", "The learned potential PET-OMat, screening and relaxations of candidate slabs (at most 128 atoms, 13 faces): 8.2 min on 16 vCPUs (Intel Xeon).", "r²SCAN+rVV10 relaxation in a fixed cell, 2 runs (8 k-points, cell with vacuum): 2.7 min (72 atoms, 9 steps) and 2.7 min (120 atoms, 6 steps) on 16 vCPUs (Intel Xeon).", "r²SCAN+rVV10 single point, 4 runs: from 5 s (24 atoms, 150 k-points) to 1.7 min (120 atoms, 15 k-points, cell with vacuum) on 16 vCPUs, summing to 2.6 min.", "r²SCAN+rVV10 single point with band energies (120 atoms, 15 k-points, bands at 14 k-points, cell with vacuum): 71 s on 16 vCPUs (AMD EPYC).", "r²SCAN+rVV10 single point with band energies, 2 runs (12 atoms, bands at 1 k-point): 5 s (192 k-points) and 8 s (5×5×5 k-mesh) on 4 vCPUs.", "HSE06 single point with band energies (12 atoms, 5×5×5 k-mesh, bands at 2 k-points): 24 s on 16 vCPUs (Intel Xeon).", "HSE06 single point (72 atoms, 6 k-points, cell with vacuum): 3.9 min on 16 vCPUs (Intel Xeon).", "Together these used 5.8 vCPU-hours."]}}